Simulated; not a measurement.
{"formula": "Ca5AgAu2", "space_group": "I4/mcm", "property": "relaxed structure and formation energy", "method": {"name": "r²SCAN", "program": "dft", "known_error": "On alloys and other crystals with few anions or none in our tests, it missed measured formation enthalpies by 0.05 eV per atom and volumes by 1.5% on average. Its competing phases and elements may have used any of our builds. Put on one zero, their energies agreed within 0.13 meV per atom in nine of ten, but about one magnetic run in fifty ended in another state."}, "notes": ["A learned potential took the relaxation's first steps, and DFT finished it. No distortion of lower symmetry was looked for, except any that an order of spins or orbitals brings, so the crystal may be unstable against one.", "The values with spin–orbit coupling rest on a further run, with no atom moved. All the others leave it out.", "The hull is built from a list of measured and predicted phases of these elements, in the same method. Most of those were relaxed by a learned potential and then loosely by DFT, which in a few left the potential's cell as it was.", "In our tests the cohesive energies of 22 transition metals missed by 0.4 eV per atom on average, and a compound carries its elements' errors in proportion.", "The states at the Fermi level are averaged over about 0.1 eV.", "A label such as Ca1 counts that element's sites, in the structure's order.", "The formation energy is relative to fcc Ca, fcc Ag and fcc Au.", "Our list of phases has no other structure of this formula, so none was compared."], "values": {"formation_energy_eV_per_atom": -0.569, "energy_above_hull_meV_per_atom": 0, "cohesive_energy_eV_per_atom": 3.09, "band_gap_eV": 0.0, "states_at_fermi_level_per_eV_per_atom": 0.59, "unenhanced_sommerfeld_coefficient_mJ_per_K2_per_mol_of_atoms": 1.38, "density_g_per_cm3": 5.1, "volume_Å3_per_atom": 28.57, "magnetic_order": "none", "formation_energy_with_spin_orbit_eV_per_atom": -0.579, "band_gap_with_spin_orbit_eV": 0.0, "states_at_fermi_level_with_spin_orbit_per_eV_per_atom": 0.6, "dimensions_of_bonding": 3, "is_polar": false, "nearest_neighbours_Å": {"Au–Au": 2.9, "Ca–Au": 3.07, "Ca–Ag": 3.34}, "neighbours": {"Ca1": "4 Au at 3.10 Å, 8 Ca at 3.60 Å and 2 Ag at 3.66 Å", "Ca2": "3 Au (1 at 3.07 and 2 at 3.15 Å), 2 Ag at 3.34 Å and 4 Ca (2 at 3.60, 1 at 3.67 and 1 at 3.75 Å)", "Ag": "10 Ca (8 at 3.34 and 2 at 3.66 Å)", "Au": "1 Au at 2.90 Å and 8 Ca (2 at 3.07, 2 at 3.10 and 4 at 3.15 Å)"}, "lowest_mixture_of_other_formulas": [{"formula": "Ca7Au3", "space_group": "Pnma", "share_of_atoms": 0.417, "formation_energy_eV_per_atom": -0.596, "structure_is_by_analogy": true}, {"formula": "Ca5Au3", "space_group": "I4/mcm", "share_of_atoms": 0.333, "formation_energy_eV_per_atom": -0.71, "structure_is_from": "the Materials Project"}, {"formula": "CaAg", "space_group": "Pnma", "share_of_atoms": 0.25, "formation_energy_eV_per_atom": -0.308, "structure_is_by_analogy": true}], "energy_above_that_mixture_meV_per_atom": -7}, "structure": {"cell": {"a": 7.904, "c": 14.632}, "sites": [["Ca", "4c", 0, 0, 0], ["Ca", "16l", 0.1676, 0.6676, 0.1414], ["Ag", "4a", 0, 0, 0.25], ["Au", "8h", 0.3701, 0.8701, 0]], "relaxed_in": "r²SCAN", "before_relaxation": {"source": "a calculated one from the Alexandria database", "space_group": "I4/mcm", "cell": {"a": 7.969, "c": 14.564}, "sites": [["Ca", "4c", 0, 0, 0], ["Ca", "16l", 0.1661, 0.6661, 0.1422], ["Ag", "4a", 0, 0, 0.25], ["Au", "8h", 0.3683, 0.8683, 0]]}}, "notes_on_the_results": {"notes": ["The Ca₇Au₃ in the mixture lies 2 meV per atom below a measured form, which is in space group Pbca (COD 1510484).", "The CaAg in the mixture lies 2 meV per atom below a measured form, which is in space group Cmcm (COD 1509163).", "The relaxed crystal is itself among the listed phases, one from Alexandria.", "No lower state came from starting with parallel or opposed spins."]}, "run_times": {"relaxation_and_ground_state": ["The learned potential PET-MAD, first guess at the structure, which DFT may not use (16 atoms): 24 s on 4 vCPUs (AMD EPYC).", "r²SCAN single point, 8 runs (16 atoms): from 14 s (75 k-points, light settings) to 35 s (75 k-points, spin-polarised, light settings) on 4 vCPUs (AMD EPYC), summing to 3.6 min.", "r²SCAN single point, 4 runs (spin-polarised, light settings): from 15 s (16 atoms, 75 k-points) to 55 s (32 atoms, 64 k-points) on 16 vCPUs (AMD EPYC), summing to 1.9 min.", "r²SCAN relaxation (16 atoms, 5×5×5 k-mesh, 5 steps): 15 s on 16 vCPUs (AMD EPYC).", "r²SCAN single point with band energies (16 atoms, 5×5×5 k-mesh, bands at 61 k-points): 21 s on 16 vCPUs (AMD EPYC).", "r²SCAN single point with density of states (16 atoms, 75 k-points, 600-point k-mesh for the density of states): 11 s on 16 vCPUs (AMD EPYC).", "r²SCAN+SOC single point with density of states (16 atoms, 75 k-points, 600-point k-mesh for the density of states): 70 s on 16 vCPUs (AMD EPYC).", "Together these used 77 vCPU-minutes."]}}